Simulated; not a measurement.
{"formula": "Zr23S32", "space_group": "P1", "property": "electric field gradients and quadrupole couplings", "method": {"name": "r²SCAN", "program": "dft", "known_error": "In our tests on 74 crystals, 83 quadrupole couplings of various elements lay typically 10% from the measured ones, and within 25% four times in five, though small ones can be far off."}, "notes": ["The gradients are for atoms at rest. Vzz is the tensor's principal value of largest size. A coupling is the size of eQVzz/h, for the isotope's tabulated quadrupole moment Q (Stone, IAEA, INDC(NDS)-0833, 2021). A site's number counts its element's sites in the structure's order."], "caution": "Some of these results are doubtful; see the notes after them.", "values": {"sites": {"Zr1": {"Vzz_1e21_V_per_m2": -4.38, "asymmetry": 0.73, "isotope": "91Zr", "quadrupole_coupling_size_MHz": 18.7, "highest_NQR_line_MHz": 5.16}, "Zr2": {"Vzz_1e21_V_per_m2": -3.69, "asymmetry": 0.68, "isotope": "91Zr", "quadrupole_coupling_size_MHz": 15.7, "highest_NQR_line_MHz": 4.39}, "Zr3": {"Vzz_1e21_V_per_m2": -3.53, "asymmetry": 0.92, "isotope": "91Zr", "quadrupole_coupling_size_MHz": 15.0, "highest_NQR_line_MHz": 4.03}, "Zr4": {"Vzz_1e21_V_per_m2": -3.02, "asymmetry": 0.47, "isotope": "91Zr", "quadrupole_coupling_size_MHz": 12.9, "highest_NQR_line_MHz": 3.71}, "Zr5": {"Vzz_1e21_V_per_m2": 3.47, "asymmetry": 0.33, "isotope": "91Zr", "quadrupole_coupling_size_MHz": 14.8, "highest_NQR_line_MHz": 4.35}, "Zr6": {"Vzz_1e21_V_per_m2": 5.35, "asymmetry": 0.78, "isotope": "91Zr", "quadrupole_coupling_size_MHz": 22.7, "highest_NQR_line_MHz": 6.24}, "Zr7": {"Vzz_1e21_V_per_m2": -2.62, "asymmetry": 0.28, "isotope": "91Zr", "quadrupole_coupling_size_MHz": 11.2, "highest_NQR_line_MHz": 3.29}, "Zr8": {"Vzz_1e21_V_per_m2": 1.29, "asymmetry": 0.64, "isotope": "91Zr", "quadrupole_coupling_size_MHz": 5.49, "highest_NQR_line_MHz": 1.54}, "Zr9": {"Vzz_1e21_V_per_m2": 1.74, "asymmetry": 0.55, "isotope": "91Zr", "quadrupole_coupling_size_MHz": 7.38, "highest_NQR_line_MHz": 2.11}, "Zr10": {"Vzz_1e21_V_per_m2": -4.61, "asymmetry": 0.35, "isotope": "91Zr", "quadrupole_coupling_size_MHz": 19.6, "highest_NQR_line_MHz": 5.75}, "Zr11": {"Vzz_1e21_V_per_m2": 1.29, "asymmetry": 0.51, "isotope": "91Zr", "quadrupole_coupling_size_MHz": 5.48, "highest_NQR_line_MHz": 1.57}, "Zr12": {"Vzz_1e21_V_per_m2": -2.1, "asymmetry": 0.64, "isotope": "91Zr", "quadrupole_coupling_size_MHz": 8.92, "highest_NQR_line_MHz": 2.51}, "Zr13": {"Vzz_1e21_V_per_m2": -2.81, "asymmetry": 0.58, "isotope": "91Zr", "quadrupole_coupling_size_MHz": 11.9, "highest_NQR_line_MHz": 3.39}, "Zr14": {"Vzz_1e21_V_per_m2": 2.31, "asymmetry": 0.85, "isotope": "91Zr", "quadrupole_coupling_size_MHz": 9.84, "highest_NQR_line_MHz": 2.67}, "Zr15": {"Vzz_1e21_V_per_m2": 2.78, "asymmetry": 0.37, "isotope": "91Zr", "quadrupole_coupling_size_MHz": 11.8, "highest_NQR_line_MHz": 3.46}, "Zr16": {"Vzz_1e21_V_per_m2": 1.79, "asymmetry": 0.89, "isotope": "91Zr", "quadrupole_coupling_size_MHz": 7.62, "highest_NQR_line_MHz": 2.05}, "Zr17": {"Vzz_1e21_V_per_m2": 2.24, "asymmetry": 0.85, "isotope": "91Zr", "quadrupole_coupling_size_MHz": 9.51, "highest_NQR_line_MHz": 2.58}, "Zr18": {"Vzz_1e21_V_per_m2": -2.95, "asymmetry": 0.29, "isotope": "91Zr", "quadrupole_coupling_size_MHz": 12.6, "highest_NQR_line_MHz": 3.71}, "Zr19": {"Vzz_1e21_V_per_m2": 2.82, "asymmetry": 0.38, "isotope": "91Zr", "quadrupole_coupling_size_MHz": 12.0, "highest_NQR_line_MHz": 3.5}, "Zr20": {"Vzz_1e21_V_per_m2": -0.71, "asymmetry": 0.92, "isotope": "91Zr", "quadrupole_coupling_size_MHz": 3.04, "highest_NQR_line_MHz": 0.814}, "Zr21": {"Vzz_1e21_V_per_m2": -2.25, "asymmetry": 0.25, "isotope": "91Zr", "quadrupole_coupling_size_MHz": 9.58, "highest_NQR_line_MHz": 2.84}, "Zr22": {"Vzz_1e21_V_per_m2": 3.01, "asymmetry": 0.5, "isotope": "91Zr", "quadrupole_coupling_size_MHz": 12.8, "highest_NQR_line_MHz": 3.68}, "Zr23": {"Vzz_1e21_V_per_m2": -0.73, "asymmetry": 0.74, "isotope": "91Zr", "quadrupole_coupling_size_MHz": 3.1, "highest_NQR_line_MHz": 0.856}, "S1": {"Vzz_1e21_V_per_m2": -3.85, "asymmetry": 0.41, "Vzz_axis": "at 87° to its shortest bond (to Zr)", "isotope": "33S", "quadrupole_coupling_size_MHz": 6.47, "highest_NQR_line_MHz": 3.32}, "S2": {"Vzz_1e21_V_per_m2": -2.55, "asymmetry": 0.26, "Vzz_axis": "at 89° to its shortest bond (to Zr)", "isotope": "33S", "quadrupole_coupling_size_MHz": 4.27, "highest_NQR_line_MHz": 2.16}, "S3": {"Vzz_1e21_V_per_m2": -1.62, "asymmetry": 0.4, "Vzz_axis": "towards a neighbouring Zr", "isotope": "33S", "quadrupole_coupling_size_MHz": 2.73, "highest_NQR_line_MHz": 1.4}, "S4": {"Vzz_1e21_V_per_m2": 1.22, "asymmetry": 0.28, "Vzz_axis": "towards a neighbouring Zr", "isotope": "33S", "quadrupole_coupling_size_MHz": 2.05, "highest_NQR_line_MHz": 1.04}, "S5": {"Vzz_1e21_V_per_m2": -2.28, "asymmetry": 0.56, "Vzz_axis": "at 87° to its shortest bond (to Zr)", "isotope": "33S", "quadrupole_coupling_size_MHz": 3.82, "highest_NQR_line_MHz": 2.01}, "S6": {"Vzz_1e21_V_per_m2": 1.15, "asymmetry": 0.24, "Vzz_axis": "towards a neighbouring Zr", "isotope": "33S", "quadrupole_coupling_size_MHz": 1.93, "highest_NQR_line_MHz": 0.977}, "S7": {"Vzz_1e21_V_per_m2": -1.41, "asymmetry": 0.41, "Vzz_axis": "towards a neighbouring Zr", "isotope": "33S", "quadrupole_coupling_size_MHz": 2.36, "highest_NQR_line_MHz": 1.21}, "S8": {"Vzz_1e21_V_per_m2": -1.09, "asymmetry": 0.37, "Vzz_axis": "at 30° to its shortest bond (to Zr)", "isotope": "33S", "quadrupole_coupling_size_MHz": 1.83, "highest_NQR_line_MHz": 0.938}, "S9": {"Vzz_1e21_V_per_m2": -1.13, "asymmetry": 0.79, "Vzz_axis": "towards a neighbouring Zr", "isotope": "33S", "quadrupole_coupling_size_MHz": 1.9, "highest_NQR_line_MHz": 1.04}, "S10": {"Vzz_1e21_V_per_m2": 1.16, "asymmetry": 0.57, "Vzz_axis": "at 63° to its shortest bond (to Zr)", "isotope": "33S", "quadrupole_coupling_size_MHz": 1.94, "highest_NQR_line_MHz": 1.02}, "S11": {"Vzz_1e21_V_per_m2": -0.91, "asymmetry": 0.91, "Vzz_axis": "at 23° to its shortest bond (to Zr)", "isotope": "33S", "quadrupole_coupling_size_MHz": 1.53, "highest_NQR_line_MHz": 0.866}, "S12": {"Vzz_1e21_V_per_m2": 2.23, "asymmetry": 0.24, "Vzz_axis": "towards a neighbouring Zr", "isotope": "33S", "quadrupole_coupling_size_MHz": 3.74, "highest_NQR_line_MHz": 1.89}, "S13": {"Vzz_1e21_V_per_m2": 0.96, "asymmetry": 0.76, "Vzz_axis": "towards a neighbouring Zr", "isotope": "33S", "quadrupole_coupling_size_MHz": 1.61, "highest_NQR_line_MHz": 0.88}, "S14": {"Vzz_1e21_V_per_m2": -1.84, "asymmetry": 0.58, "Vzz_axis": "towards a neighbouring Zr", "isotope": "33S", "quadrupole_coupling_size_MHz": 3.09, "highest_NQR_line_MHz": 1.63}, "S15": {"Vzz_1e21_V_per_m2": 1.23, "asymmetry": 0.44, "Vzz_axis": "towards a neighbouring Zr", "isotope": "33S", "quadrupole_coupling_size_MHz": 2.06, "highest_NQR_line_MHz": 1.06}, "S16": {"Vzz_1e21_V_per_m2": -1.61, "asymmetry": 0.95, "Vzz_axis": "towards a neighbouring Zr", "isotope": "33S", "quadrupole_coupling_size_MHz": 2.71, "highest_NQR_line_MHz": 1.54}, "S17": {"Vzz_1e21_V_per_m2": 2.78, "asymmetry": 0.96, "Vzz_axis": "towards a neighbouring Zr", "isotope": "33S", "quadrupole_coupling_size_MHz": 4.67, "highest_NQR_line_MHz": 2.67}, "S18": {"Vzz_1e21_V_per_m2": 1.79, "asymmetry": 0.32, "Vzz_axis": "towards a neighbouring Zr", "isotope": "33S", "quadrupole_coupling_size_MHz": 3.01, "highest_NQR_line_MHz": 1.53}, "S19": {"Vzz_1e21_V_per_m2": 3.59, "asymmetry": 0.73, "Vzz_axis": "towards a neighbouring Zr", "isotope": "33S", "quadrupole_coupling_size_MHz": 6.02, "highest_NQR_line_MHz": 3.27}, "S20": {"Vzz_1e21_V_per_m2": -3.58, "asymmetry": 0.52, "Vzz_axis": "at 90° to its shortest bond (to Zr)", "isotope": "33S", "quadrupole_coupling_size_MHz": 6.01, "highest_NQR_line_MHz": 3.14}, "S21": {"Vzz_1e21_V_per_m2": -1.41, "asymmetry": 0.38, "Vzz_axis": "at 84° to its shortest bond (to Zr)", "isotope": "33S", "quadrupole_coupling_size_MHz": 2.37, "highest_NQR_line_MHz": 1.21}, "S22": {"Vzz_1e21_V_per_m2": -1.32, "asymmetry": 0.5, "Vzz_axis": "towards a neighbouring Zr", "isotope": "33S", "quadrupole_coupling_size_MHz": 2.21, "highest_NQR_line_MHz": 1.15}, "S23": {"Vzz_1e21_V_per_m2": 1.09, "asymmetry": 0.16, "Vzz_axis": "towards a neighbouring Zr", "isotope": "33S", "quadrupole_coupling_size_MHz": 1.83, "highest_NQR_line_MHz": 0.917}, "S24": {"Vzz_1e21_V_per_m2": 1.18, "asymmetry": 0.81, "Vzz_axis": "towards a neighbouring Zr", "isotope": "33S", "quadrupole_coupling_size_MHz": 1.99, "highest_NQR_line_MHz": 1.1}, "S25": {"Vzz_1e21_V_per_m2": -1.82, "asymmetry": 0.34, "Vzz_axis": "towards a neighbouring Zr", "isotope": "33S", "quadrupole_coupling_size_MHz": 3.06, "highest_NQR_line_MHz": 1.56}, "S26": {"Vzz_1e21_V_per_m2": 1.04, "asymmetry": 0.8, "Vzz_axis": "at 88° to its shortest bond (to Zr)", "isotope": "33S", "quadrupole_coupling_size_MHz": 1.75, "highest_NQR_line_MHz": 0.962}, "S27": {"Vzz_1e21_V_per_m2": 0.88, "asymmetry": 0.66, "Vzz_axis": "at 30° to its shortest bond (to Zr)", "isotope": "33S", "quadrupole_coupling_size_MHz": 1.48, "highest_NQR_line_MHz": 0.789}, "S28": {"Vzz_1e21_V_per_m2": 1.46, "asymmetry": 0.09, "Vzz_axis": "towards a neighbouring Zr", "isotope": "33S", "quadrupole_coupling_size_MHz": 2.45, "highest_NQR_line_MHz": 1.22}, "S29": {"Vzz_1e21_V_per_m2": -1.58, "asymmetry": 0.48, "Vzz_axis": "towards a neighbouring Zr", "isotope": "33S", "quadrupole_coupling_size_MHz": 2.65, "highest_NQR_line_MHz": 1.37}, "S30": {"Vzz_1e21_V_per_m2": -1.89, "asymmetry": 0.82, "Vzz_axis": "towards a neighbouring Zr", "isotope": "33S", "quadrupole_coupling_size_MHz": 3.17, "highest_NQR_line_MHz": 1.75}, "S31": {"Vzz_1e21_V_per_m2": 2.79, "asymmetry": 0.65, "Vzz_axis": "towards a neighbouring Zr", "isotope": "33S", "quadrupole_coupling_size_MHz": 4.68, "highest_NQR_line_MHz": 2.5}, "S32": {"Vzz_1e21_V_per_m2": 2.5, "asymmetry": 0.8, "Vzz_axis": "along c (towards a neighbouring Zr)", "isotope": "33S", "quadrupole_coupling_size_MHz": 4.19, "highest_NQR_line_MHz": 2.31}}}, "structure": {"cell": {"a": 7.309, "b": 7.325, "c": 20.822, "alpha": 89.9, "beta": 90.27, "gamma": 90.64}, "sites": [["Zr", "1a", 0, 0, 0], ["Zr", "1a", 0.056, 0.4905, -0.0084], ["Zr", "1a", 0.0212, 0.9917, 0.2398], ["Zr", "1a", 0.0232, 0.4699, 0.5052], ["Zr", "1a", 0.0108, 0.9883, 0.499], ["Zr", "1a", 0.0337, 0.4809, 0.2435], ["Zr", "1a", 0.0391, 0.4952, 0.749], ["Zr", "1a", 0.2619, 0.2396, 0.1272], ["Zr", "1a", 0.2528, 0.2456, 0.6163], ["Zr", "1a", 0.2829, 0.7346, 0.872], ["Zr", "1a", 0.2924, 0.7278, 0.3696], ["Zr", "1a", 0.2823, 0.2558, 0.3664], ["Zr", "1a", 0.5209, 0.9778, 0.7512], ["Zr", "1a", 0.5119, 0.5068, 0.752], ["Zr", "1a", 0.5541, 0.9899, 0.9934], ["Zr", "1a", 0.547, 0.9878, 0.5028], ["Zr", "1a", 0.4952, 0.502, 0.9915], ["Zr", "1a", 0.7652, 0.7416, 0.371], ["Zr", "1a", 0.7814, 0.245, 0.6187], ["Zr", "1a", 0.7889, 0.2263, 0.8765], ["Zr", "1a", 0.7811, 0.7549, 0.1265], ["Zr", "1a", 0.7728, 0.7603, 0.6146], ["Zr", "1a", 0.7983, 0.2146, 0.1203], ["S", "1a", 0.0254, 0.4929, 0.8709], ["S", "1a", 0.0264, 0.9895, 0.8768], ["S", "1a", 0.0263, 0.9903, 0.6233], ["S", "1a", 0.0272, 0.5113, 0.6256], ["S", "1a", 0.0314, 0.4996, 0.1198], ["S", "1a", 0.052, 0.9656, 0.1214], ["S", "1a", 0.2736, 0.2399, 0.7443], ["S", "1a", 0.2696, 0.7409, 0.2492], ["S", "1a", 0.2626, 0.7547, 0.7455], ["S", "1a", 0.2728, 0.7645, -0.0007], ["S", "1a", 0.2816, 0.2258, 0.9969], ["S", "1a", 0.269, 0.7428, 0.4954], ["S", "1a", 0.2831, 0.2356, 0.493], ["S", "1a", 0.2907, 0.2362, 0.2471], ["S", "1a", 0.5126, 0.9954, 0.6255], ["S", "1a", 0.5242, 0.9886, 0.119], ["S", "1a", 0.5362, 0.4798, 0.1171], ["S", "1a", 0.5238, 0.4921, 0.6245], ["S", "1a", 0.53, 0.4883, 0.8716], ["S", "1a", 0.5256, 0.9931, 0.8715], ["S", "1a", 0.5335, 0.4853, 0.3708], ["S", "1a", 0.5286, -0.0064, 0.3748], ["S", "1a", 0.771, 0.7344, 0.2479], ["S", "1a", 0.7685, 0.719, 0.4935], ["S", "1a", 0.7686, 0.2448, 0.4947], ["S", "1a", 0.773, 0.2678, -0.0016], ["S", "1a", 0.7779, 0.7239, 0.9964], ["S", "1a", 0.7824, 0.24, 0.2435], ["S", "1a", 0.777, 0.7448, 0.7437], ["S", "1a", 0.7723, 0.2445, 0.7471], ["S", "1a", 1.021, 0.4872, 0.3723], ["S", "1a", 1.0305, -0.0104, 0.3704]], "relaxed_in": "r²SCAN", "starting_structure": "a calculated one from the Materials Project"}, "ground_state": {"method": "r²SCAN", "program": "dft", "energy_above_hull_meV_per_atom": 58, "magnetic_order": "none"}, "notes_on_the_results": {"notes": ["At S4, a coarser mesh of k-points changes the gradient by 8%.", "At S6, a coarser mesh of k-points changes the gradient by 6%.", "At S7, a coarser mesh of k-points changes the gradient by 9%.", "At S9, a coarser mesh of k-points changes the gradient by 11%.", "At S10, a coarser mesh of k-points changes the gradient by 6%.", "At S11, a coarser mesh of k-points changes the gradient by 6%.", "At S13, a coarser mesh of k-points changes the gradient by 9%.", "At S15, a coarser mesh of k-points changes the gradient by 6%.", "At S21, a coarser mesh of k-points changes the gradient by 9%.", "At S22, a coarser mesh of k-points changes the gradient by 11%.", "At S24, a coarser mesh of k-points changes the gradient by 9%.", "At S26, a coarser mesh of k-points changes the gradient by 7%.", "At S27, a coarser mesh of k-points changes the gradient by 6%.", "At S29, a coarser mesh of k-points changes the gradient by 9%.", "At S30, a coarser mesh of k-points changes the gradient by 7%.", "At S31, a coarser mesh of k-points changes the gradient by 5%.", "By Löwdin's projections, S1's p orbital along the axis of Vzz holds 1.64 electrons, and the two across it 1.52 each on average; S19's p orbital along the axis of Vzz holds 1.52 electrons, and the two across it 1.59 each on average; S20's p orbital along the axis of Vzz holds 1.64 electrons, and the two across it 1.52 each on average. These counts move charge from anions to cations, so they compare only between sites with like neighbours, and to about 0.03 electron. In our tests an imbalance of under 0.2 electron followed the gradient poorly.", "At Zr1, Zr2, Zr3, Zr4, Zr5, Zr6, Zr7, Zr8, Zr9, Zr10, Zr11, Zr12, Zr13, Zr14, Zr15, Zr16, Zr17, Zr18, Zr19, Zr20, Zr21, Zr22 and Zr23, a coarser mesh of k-points may change the gradient by up to a quarter, or by 0.04 × 10²¹ V/m² where it is small.", "Where the asymmetry is near 1, Vzz's sign and axis say little.", "The remaining notes are on the crystal's structure and ground state.", "The crystal's relaxation moved far from the starting structure."]}, "run_times": {"this_property": ["r²SCAN single point with electric field gradients, 2 runs (55 atoms): 95 s (48 k-points) and 3.4 min (100 k-points) on 16 vCPUs (AMD EPYC).", "r²SCAN single point (55 atoms, 100 k-points): 5.4 min on 16 vCPUs (AMD EPYC).", "Together these used 2.8 vCPU-hours."]}}